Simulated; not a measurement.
{"formula": "La2RhAu3Sn4", "space_group": "P-4m2", "property": "Mössbauer parameters", "of": {"nucleus": "119Sn"}, "method": {"name": "r²SCAN", "program": "dft", "known_error": "In our tests its isomer shifts missed 27 measured ones by 0.12 mm/s on average, and its splittings were typically a quarter off, and too large for tin(II)."}, "notes": ["The parameters are for atoms at rest. Velocities are for the γ ray of 23.87 keV. The splitting has the sign of eQVzz, for the excited level's tabulated quadrupole moment Q of −132 mb (Stone, IAEA, INDC(NDS)-0833, 2021). A site's number counts its element's sites in the structure's order.", "The isomer shift is against CaSnO₃ or SnO₂, from the density at the nucleus by a straight line that is fitted to the measured shifts of 27 sites. How well it ranks similar crystals hasn't been tested.", "Spin–orbit coupling is left out, which can move the gradients at and beside Au and Sn. In our tests it moved some heavy elements' by next to nothing, and Bi's in Bi₂Se₃ by over half."], "values": {"sites": {"Sn1": {"isomer_shift_mm_per_s": 2.08, "quadrupole_splitting_mm_per_s": 1.0, "Vzz_1e21_V_per_m2": -12.0, "asymmetry": 0, "Vzz_axis": "along c"}, "Sn2": {"isomer_shift_mm_per_s": 2.11, "quadrupole_splitting_mm_per_s": 0.95, "Vzz_1e21_V_per_m2": -11.5, "asymmetry": 0, "Vzz_axis": "along c"}, "Sn3": {"isomer_shift_mm_per_s": 1.6, "quadrupole_splitting_mm_per_s": 0.57, "Vzz_1e21_V_per_m2": -6.88, "asymmetry": 0.08, "Vzz_axis": "at right angles to c"}}, "mean_isomer_shift_mm_per_s": 1.85}, "structure": {"cell": {"a": 4.621, "c": 11.183}, "sites": [["La", "2g", 0, 0.5, 0.2318], ["Rh", "1a", 0, 0, 0], ["Au", "1b", 0.5, 0.5, 0], ["Au", "2g", 0, 0.5, 0.6409], ["Sn", "1c", 0.5, 0.5, 0.5], ["Sn", "1d", 0, 0, 0.5], ["Sn", "2g", 0, 0.5, 0.8783]], "relaxed_in": "r²SCAN", "starting_structure": "a calculated one from the Alexandria database"}, "ground_state": {"method": "r²SCAN", "program": "dft", "energy_above_hull_meV_per_atom": 53, "magnetic_order": "none"}, "notes_on_the_results": {"notes": ["By Löwdin's projections, Sn1's valence shell holds 1.54 s and 2.87 p electrons, of which the p orbital along the axis of Vzz holds 1.11 electrons, and the two across it 0.88 each on average; Sn2's valence shell holds 1.55 s and 2.86 p electrons, of which the p orbital along the axis of Vzz holds 1.10 electrons, and the two across it 0.88 each on average; Sn3's valence shell holds 1.40 s and 3.04 p electrons, of which the p orbital along the axis of Vzz holds 1.02 electrons, and the two across it 1.01 each on average. These counts move charge from anions to cations, so they compare only between sites with like neighbours, and to about 0.03 electron. In our tests such counts followed large changes of a gradient, but not always those of about 10%. In a few test crystals an s electron was worth about +3.6 mm/s of shift, and a p electron −0.4."]}, "run_times": {"this_property": ["r²SCAN single point with electric field gradients (10 atoms, 1,620 k-points): 27 s on 16 vCPUs (Intel Xeon).", "r²SCAN single point with electric field gradients (10 atoms, 768 k-points): 35 s on 4 vCPUs (AMD EPYC).", "r²SCAN single point (10 atoms, 384 k-points): 34 s on 4 vCPUs (AMD EPYC).", "Together these used 12 vCPU-minutes."]}}